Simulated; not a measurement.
{"formula": "CsLiRu2O8", "space_group": "C2/m", "property": "magnetic ground state among collinear orders", "method": {"name": "r²SCAN", "program": "dft", "known_error": "On oxides and halides that come out as metals without a U in our tests, it told rightly whether a magnet has a net moment or is an antiferromagnet in 25 of 44, and gave moments to 32 of 38 that have no magnetic order. Its competing phases and elements may have used any of our builds. Put on one zero, their energies agreed within 0.13 meV per atom in nine of ten, but about one magnetic run in fifty ended in another state."}, "notes": ["The moments are spins alone, and a site's is that within a sphere whose radius is about 0.4 of its atom's shortest bond. That holds only a third to three quarters of a 4d or 5d ion's spin.", "A label such as O1 counts that element's sites, in the structure's order.", "The polarisation is averaged over about 0.1 eV.", "Without a U, r²SCAN can turn an insulating oxide or halide with moments into a metal.", "r²SCAN can give a metal moments that are too large, or that the real one lacks, and can choose the wrong order."], "caution": "Some of these results are doubtful; see the notes after them.", "structure": {"cell": {"a": 8.579, "b": 5.845, "c": 8.46, "beta": 98.83}, "sites": [["Cs", "2a", 0, 0, 0], ["Li", "2c", 0, 0, 0.5], ["Ru", "4i", 0.391, 0, 0.6901], ["O", "4i", 0.2407, 0, 0.5316], ["O", "4i", 0.3293, 0, 0.8749], ["O", "8j", -0.0042, 0.2577, 0.3219]], "relaxed_in": "r²SCAN", "starting_structure": "a calculated one from the Alexandria database"}, "values": {"magnetic_order": "ferromagnetic", "kind_of_order_is_decided_in_this_method": false, "net_moment_μB_per_formula_unit": 2.0, "magnetisation_T": 0.11, "site_moments_μB": {"Ru": 0.39, "O1": 0.07, "O2": 0.1, "O3": 0.08}, "spin_polarisation_at_fermi_level_percent": 100, "whole_band_gap_of_the_insulating_spin_eV": 2.78, "list_of_orders": [{"order": "parallel spins", "energy_meV_per_magnetic_atom": 0}, {"order": "spins opposed in none of the Ru–Ru pairs at 3.96 Å, none at 4.73 Å, all at 5.29 Å and none at 6.98 Å", "energy_meV_per_magnetic_atom": 1.9}, {"order": "spins opposed in none of the Ru–Ru pairs at 3.96 Å, half at 4.73 Å, none at 5.29 Å and all at 6.98 Å", "energy_meV_per_magnetic_atom": 12.0}, {"order": "spins opposed in none of the Ru–Ru pairs at 3.96 Å, half at 4.73 Å, none at 5.29 Å and none at 6.98 Å", "energy_meV_per_magnetic_atom": 12.5}, {"order": "spins opposed in all of the Ru–Ru pairs at 3.96 Å, half at 4.73 Å, all at 5.29 Å and none at 6.98 Å", "energy_meV_per_magnetic_atom": 23}]}, "ground_state": {"method": "r²SCAN", "program": "dft", "energy_above_hull_meV_per_atom": 42}, "notes_on_the_results": {"notes": ["By their coarse meshes of k-points, the list's energies can be several meV off.", "The magnetic order is undecided, since the lowest states are too close to rank with confidence. One of them has opposed spins and no net moment, and the values are for another.", "This is the lowest state found from 14 collinear starts. The list's distances and energies, per Ru, are from rougher runs with fewer k-points, on the structure relaxed from parallel spins. With the full k-points, and relaxed only where that promised a gain, the best other state lies 1.9 meV per Ru higher. The list leaves out further states, from +12.7 up.", "It is a half-metal, with its gap in the minority spin.", "The ground state leaves out spin–orbit coupling, which is strong on Ru, and can change or remove the moments, and with them the order and any gap."]}}